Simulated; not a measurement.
{"subject": "Diffusion of one Ru adatom on Rh(111) with a quarter monolayer of Cl", "series": ["Adatoms on Rh(111) with a quarter monolayer of Cl, in which the adatom changes", "Ru adatoms on Rh(111), with a quarter monolayer of an adsorbate, in which the adsorbate changes"], "substrate": "The cell has Rh₆₄Cl₄ and one adatom, in 10.69 × 10.69 Å at 60°, and is 23.6 Å high. It was cut from the fcc crystal (a = 3.780 Å in PBEsol), with close-packed rows along x, and its lowest 32 atoms are held. The added element's arrangement is a chosen model, p(2×2) and begun in the fcc hollows, and wasn't compared with others, such as mixed, clustered or misfitted ones. The clean slab was relaxed in each semilocal method, also from one random shake, which found nothing lower by over 0.02 eV. No other reconstruction was tried, whatever the real face does.", "method": {"PBEsol": "Plane-wave PAW in the DFT code, with a cutoff of 420 eV (the middle of a smooth one), 3 × 3 k-points centred on Γ, Gaussian smearing of 0.15 eV extrapolated to zero, and a dipole correction. Spin is collinear, with a free moment. Each site and saddle is converged to 0.03 eV/Å on DFT's own forces, and each saddle's DFT curvature along its path is negative or nearly zero, unless a doubt says otherwise. Forces had an SCF tolerance of 1e-6 eV an atom, which is looser than the default. Each energy had the default, and the program's search for lower electronic states. In a magnetic slab that search keeps the order of the slab's moments.", "r²SCAN+rVV10": "Converged in the same way at its own lattice constant (+0.2%), with a cutoff of 450 eV. Its points began at PBEsol's, and it had no search of its own for other sites or paths.", "RPBE": "Converged in the same way at its own lattice constant (+1.9%), with a cutoff of 420 eV. Its points began at PBEsol's, and it had no search of its own for other sites or paths.", "search": "The learned potential PET-MAD-S v1.6.0 and then PET-OMAD-S v1.0.0, corrected to this case's 122 PBEsol points, proposed the structures. From 9 unlike places it found 7 sites and traced 20 paths between sites. Exchange with the surface's atoms isn't covered. Every energy here is DFT's, but which sites a saddle joins, and the stability of each point in other directions, rest on that corrected potential.", "left_out": "The energies have no zero-point or thermal part, and no spin–orbit coupling. The cell is neutral, and the surface has no defects but those named."}, "known_errors": ["No measurement on a strained, capped, alloyed or partly covered metal was compared. Against 87 measured barriers on flat faces, mostly of metals, r²SCAN+rVV10's median error is 26% (0.08 eV), more often too high than too low, which misses our mark of 20%. Between cases that share an adatom or a substrate and differ by over 0.1 eV, it has the right order in 169 of 186 pairs, with a mean error of 47% of the mean difference. The measurements have errors too, and those of different laboratories sometimes differ severalfold. On the 67 that all three have, the median errors are 25% in r²SCAN+rVV10, 26% in PBEsol and 19% in RPBE.", "Against 26 measured adsorption energies of metal atoms, nearly all on metals, r²SCAN+rVV10's median error is 26% (0.53 eV; always guessing the measured median gives 15%), and it binds too strongly in 21. That misses our mark of 10%.", "A harder search from other starts, begun on another potential, was made for 24 random cases of this sort. It changed none of 31 barriers by over 0.03 eV, and 2 more had a value in only one of the searches. Rearranged structures are only met by chance, and it met one over 0.1 eV below the usual search's lowest in 1 of those cases. In one its lowest site was 1.6 eV (20%) higher.", "In 15 random cases on flat metals, two more layers with a finer k-mesh and more vacuum changed barriers by a mean of 0.01 eV (2% of their mean size) and at most 0.03 eV, and adsorption energies by a mean of 0.04 eV (1% or less of their mean size) and at most 0.14 eV. In 1 case the larger cell gave no barrier. In one more the two cells' lowest sites were unlike structures, 2.8 eV apart.", "In 11 random cases on flat metals, a wider cell changed barriers by a mean of 0.01 eV (3% of their mean size) and at most 0.07 eV, and adsorption energies by a mean of 0.04 eV (1% of their mean size) and at most 0.11 eV. In one more the two cells' lowest sites were unlike structures, 1.1 eV apart."], "meanings": "An adsorption energy is from the clean slab and the free atom, and is negative where the atom binds. A barrier for hopping is the highest saddle on the lowest route that was found from the adatom's lowest site to a copy of it, less that site's energy. A structure counts as rearranged, and not as a site, if an atom of the slab has left its place, or if the adatom lies over 2 Å below where it would touch the slab from above (by covalent radii). The capping Cl isn't counted in that height, so a site may lie between the caps or under them. At a site the Cl may have moved to the next hollow, but not off the slab.", "doubts": ["Some of these results are doubtful; see the notes after them."], "energies_eV": {"barrier for hopping, in the easiest direction": {"PBEsol": 0.57, "r²SCAN+rVV10": 0.446, "RPBE": 0.542}, "adsorption energy": {"PBEsol": -5.727, "r²SCAN+rVV10": -4.799, "RPBE": -4.428}, "adsorption energy in the rearranged structure": {"PBEsol": -5.756}}, "agreement_between_methods": ["The barrier for hopping spans 0.124 eV among these 3 methods, or 24% of their mean size.", "The adsorption energy spans 1.299 eV among these 3 methods, or 26% of their mean size.", "They agree on the sign of each energy that more than one of them gives."], "routes_in_PBEsol": {"barrier for hopping, in the easiest direction": "Routes of this height span the whole plane. On the corrected potential one of them has 7 moves, of 0.6, 0.7, 0.1, 0.9, 2.1, 0.9 and 0.1 Å, and advances by (2.7, -4.6) Å. A move of under 0.3 Å is the surface's own rearrangement, such as a dimer's flip. At its highest saddle it is mostly the surface's atoms that move."}, "sites_and_saddles_in_PBEsol": {"lowest site": {"nearest_neighbours_A": "1 Cl at 2.25, 1 Cl at 2.26, 1 Rh at 2.34, 1 Rh at 2.35", "height_over_the_clean_slab's_outermost_atom_A": 0.01, "most_displaced_atom_of_the_slab": "Cl, by 1.76 Å, with its neighbours 1 Ru at 2.25, 1 Rh at 2.41 Å", "adatom's_Bader_charge_e": 0.52, "adatom's_Hirshfeld_moment_muB": 0.0, "change_in_the_work_function_eV": 0.06, "atoms_around_the_adatom_A": "Ru 0.00 0.00 0.00; Cl 0.03 2.14 0.70; Cl 0.00 -2.16 0.66; Rh -1.46 0.00 -1.84; Rh 1.45 0.03 -1.84; Rh 0.02 2.32 -1.71; Rh 0.00 -2.33 -1.71; Rh -2.66 2.31 -1.82; Rh 2.69 -2.34 -1.83; Rh -2.68 -2.34 -1.87; Rh 2.70 2.34 -1.86; Rh 0.01 -0.79 -3.99"}, "saddle of the hop": {"energy_over_the_lowest_site_eV": 0.57, "nearest_neighbours_A": "1 Cl at 2.22, 1 Rh at 2.32, 1 Rh at 2.33, 1 Rh at 2.70", "height_over_the_clean_slab's_outermost_atom_A": -0.02, "most_displaced_atom_of_the_slab": "Cl, by 1.79 Å, with its neighbours 1 Ru at 2.22 Å", "adatom's_Bader_charge_e": 0.4, "adatom's_Hirshfeld_moment_muB": 0.55, "cell's_moment_muB": 0.85, "change_in_the_work_function_eV": 0.04, "adatom's_rough_share_of_the_motion_along_the_path": 0.07, "atoms_around_the_adatom_A": "Ru 0.00 0.00 0.00; Cl 0.02 -1.94 1.07; Rh -1.43 0.24 -1.81; Rh 1.46 0.23 -1.80; Rh 0.00 -2.10 -1.70; Rh 0.03 2.46 -1.68; Cl -1.37 3.32 0.04; Rh -2.68 -2.13 -1.79; Rh 2.68 -2.11 -1.83; Rh -0.01 -0.57 -3.95; Rh 2.66 2.53 -1.77; Rh -2.72 2.53 -1.78"}, "rearranged structure": {"energy_over_the_lowest_site_eV": -0.03, "nearest_neighbours_A": "1 Cl at 2.25, 1 Cl at 2.26, 2 Rh at 2.34", "height_over_the_clean_slab's_outermost_atom_A": 0.01, "most_displaced_atom_of_the_slab": "Cl, by 3.12 Å, with its neighbours 1 Ru at 2.26, 1 Rh at 2.40 Å", "adatom's_Bader_charge_e": 0.52, "adatom's_Hirshfeld_moment_muB": 0.0, "change_in_the_work_function_eV": 0.05, "atoms_around_the_adatom_A": "Ru 0.00 0.00 0.00; Cl -1.87 -1.05 0.70; Cl 1.94 0.94 0.68; Rh 0.71 -1.27 -1.83; Rh -0.76 1.26 -1.83; Rh 2.01 1.13 -1.71; Rh -2.02 -1.15 -1.70; Rh 0.64 3.49 -1.82; Rh -0.67 -3.47 -1.86; Rh 3.36 -1.16 -1.86; Rh -3.38 1.15 -1.86; Rh 0.68 0.40 -3.98"}}, "clean_surface": {"work_function_eV": {"PBEsol": 4.95, "r²SCAN+rVV10": 5.15, "RPBE": 5.0}, "largest_Hirshfeld_moment_of_an_atom_muB": {"PBEsol": 0.0, "r²SCAN+rVV10": 0.67, "RPBE": 0.0}}, "free_atom": {"moment_muB": {"PBEsol": 4.0, "r²SCAN+rVV10": 4.0, "RPBE": 4.0}}, "notes_on_the_results": {"doubts": ["PBEsol converged on a lower saddle than the one given, which the search's last paths don't include, so it may have missed a lower route.", "The search met a structure in which the atom has gone beneath the surface, or displaced or reacted with its atoms, and which is 0.03 eV lower in PBEsol. So any barriers are those of a metastable adatom, and the barrier to that structure, which wasn't calculated, may be lower.", "In PBEsol a path between sites that is lower than the hop leads down into a rearranged structure, on the corrected potential. It wasn't counted as a hop, so the atom may well sink or react before it hops, and no rates are given.", "The methods give the adatom unlike spins at its lowest site, with 0.0 μB in PBEsol, 2.0 μB in r²SCAN+rVV10 and 0.0 μB in RPBE.", "The clean slab is magnetic in r²SCAN+rVV10 (up to 0.67 μB on an atom), but not in PBEsol and RPBE. That magnetism may be an error of the functional, which its values then carry."]}, "run_times": ["r²SCAN+rVV10 relaxation of a bulk metal in the DFT code (1 atoms): 9 s on 8 vCPUs (AMD EPYC).", "r²SCAN+rVV10 relaxation of a clean slab (68 atoms): 1,334 s on 16 vCPUs (AMD EPYC).", "PBEsol relaxation of a bulk metal in the DFT code (1 atoms): 8 s on 8 vCPUs (AMD EPYC).", "PBEsol relaxation of a clean slab, 2 runs (68 atoms): 76 to 414 s each on 16 vCPUs (AMD EPYC).", "search for sites and paths on the learned potential PET-MAD-S v1.6.0 (69 atoms): 677 s on 8 vCPUs (AMD EPYC).", "PBEsol single points that steer the search in the DFT code, 33 runs (69 atoms): 61 to 451 s each on 16 vCPUs (AMD EPYC, AMD EPYC 9755, AMD EPYC 9R45, Intel Xeon, Intel Xeon 6975P-C).", "search for sites and paths on the learned potential PET-OMAD-S v1.0.0, corrected to the DFT points so far, 2 runs (69 atoms): 967 to 1,115 s each on 8 vCPUs (AMD EPYC, Intel Xeon).", "PBEsol points that settle a minimum, and its search for lower states, in the DFT code, 3 runs (69 atoms): 580 to 1,015 s each on 16 vCPUs (Intel Xeon).", "PBEsol points that settle a saddle, and its search for lower states, in the DFT code, 10 runs (69 atoms): 416 to 1,614 s each on 16 vCPUs (AMD EPYC, AMD EPYC 9755, Intel Xeon, Intel Xeon 6975P-C).", "search for sites and paths on the learned potential PET-OMAD-S v1.0.0, corrected to the DFT points so far, 5 runs (69 atoms): 428 to 877 s each on 16 vCPUs (AMD EPYC).", "PBEsol single point of a clean slab, with the search for lower states, in the DFT code (68 atoms): 377 s on 16 vCPUs (AMD EPYC).", "PBEsol states of a free atom in the DFT code (1 atoms): 14 s on 8 vCPUs (AMD EPYC).", "r²SCAN+rVV10 single point of a clean slab, with the search for lower states, in the DFT code (68 atoms): 355 s on 16 vCPUs (AMD EPYC).", "r²SCAN+rVV10 states of a free atom in the DFT code (1 atoms): 40 s on 8 vCPUs (AMD EPYC).", "r²SCAN+rVV10 points that settle a minimum, and its search for lower states, in the DFT code (69 atoms): 998 s on 16 vCPUs (AMD EPYC).", "r²SCAN+rVV10 points that settle a saddle, and its search for lower states, in the DFT code, 3 runs (69 atoms): 651 to 1,649 s each on 16 vCPUs (AMD EPYC, Intel Xeon, Intel Xeon 6975P-C).", "RPBE relaxation of a bulk metal in the DFT code (1 atoms): 8 s on 8 vCPUs (AMD EPYC).", "RPBE relaxation of a clean slab, 2 runs (68 atoms): 64 to 715 s each on 16 vCPUs (Intel Xeon).", "RPBE single point of a clean slab, with the search for lower states, in the DFT code (68 atoms): 455 s on 16 vCPUs (Intel Xeon).", "RPBE states of a free atom in the DFT code (1 atoms): 16 s on 8 vCPUs (AMD EPYC).", "RPBE points that settle a minimum, and its search for lower states, in the DFT code (69 atoms): 666 s on 16 vCPUs (Intel Xeon 6975P-C).", "RPBE points that settle a saddle, and its search for lower states, in the DFT code, 3 runs (69 atoms): 214 to 2,362 s each on 16 vCPUs (AMD EPYC, AMD EPYC 9755, Intel Xeon Platinum 8488C)."]}